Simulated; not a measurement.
{"formula": "GaAl2Te3", "space_group": "C2/m", "property": "electric field gradients and quadrupole couplings", "method": {"name": "r²SCAN+rVV10", "program": "dft", "known_error": "In our tests on 74 crystals, 83 quadrupole couplings of various elements lay typically 10% from the measured ones, and within 25% four times in five, though small ones can be far off."}, "notes": ["The gradients are for atoms at rest. Vzz is the tensor's principal value of largest size. A coupling is the size of eQVzz/h, for the isotope's tabulated quadrupole moment Q (Stone, IAEA, INDC(NDS)-0833, 2021). A site's number counts its element's sites in the structure's order.", "Spin–orbit coupling is left out, which can move the gradients at and beside Te. In our tests it moved some heavy elements' by next to nothing, and Bi's in Bi₂Se₃ by over half.", "The remaining notes are on the crystal's structure and ground state.", "The gap in r²SCAN+rVV10 is typically 20 to 30% too narrow, by our tests."], "structure": {"cell": {"a": 17.83, "b": 4.091, "c": 10.64, "beta": 105.42}, "sites": [["Ga", "4i", 0.1438, 0, 0.4163], ["Al", "4i", 0.2448, 0, 0.2966], ["Al", "4i", 0.4352, 0, 0.9126], ["Te", "4i", 0.1559, 0, 0.0535], ["Te", "4i", 0.1571, 0, 0.673], ["Te", "4i", 0.4546, 0, 0.6713]], "relaxed_in": "r²SCAN+rVV10", "starting_structure": "a calculated one from the Open Quantum Materials Database"}, "values": {"sites": {"Ga": {"Vzz_1e21_V_per_m2": -9.76, "asymmetry": 0.03, "isotope": "69Ga", "quadrupole_coupling_size_MHz": 40.4, "highest_NQR_line_MHz": 20.2}, "Al1": {"Vzz_1e21_V_per_m2": -2.37, "asymmetry": 0.05, "Vzz_axis": "towards a neighbouring Ga", "isotope": "27Al", "quadrupole_coupling_size_MHz": 8.39, "highest_NQR_line_MHz": 2.51}, "Al2": {"Vzz_1e21_V_per_m2": -3.43, "asymmetry": 0.24, "Vzz_axis": "towards a neighbouring Al", "isotope": "27Al", "quadrupole_coupling_size_MHz": 12.1, "highest_NQR_line_MHz": 3.6}, "Te1": {"Vzz_1e21_V_per_m2": -9.84, "asymmetry": 0.0}, "Te2": {"Vzz_1e21_V_per_m2": -13.7, "asymmetry": 0.1}, "Te3": {"Vzz_1e21_V_per_m2": -12.7, "asymmetry": 0.3}}}, "ground_state": {"method": "r²SCAN+rVV10", "program": "dft", "energy_above_hull_meV_per_atom": 2, "magnetic_order": "none"}, "notes_on_the_results": {"notes": ["By Löwdin's projections, Al1's p orbital along the axis of Vzz holds 0.73 electrons, and the two across it 0.57 each on average; Al2's p orbital along the axis of Vzz holds 0.78 electrons, and the two across it 0.55 each on average. These counts move charge from anions to cations, so they compare only between sites with like neighbours, and to about 0.03 electron. In our tests such counts followed large changes of a gradient, but not always those of about 10%."]}, "run_times": {"this_property": ["r²SCAN+rVV10 single point with electric field gradients (12 atoms, 120 k-points): 9 s on 16 vCPUs (AMD EPYC).", "r²SCAN+rVV10 single point (12 atoms, 120 k-points): 13 s on 16 vCPUs (AMD EPYC).", "Together these used 5.9 vCPU-minutes."]}}